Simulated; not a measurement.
{"material": "amorphous In₅₁Si₂₇Ge₂₂ oxide", "nominal_atomic_percent": {"Ge": 8.01, "In": 18.58, "O": 63.57, "Si": 9.84}, "how_its_cells_were_made": "The learned potential PET-MAD-S 1.6 cooled 6 melts of about 99 atoms (starting temperature 3700 to 4000 K) at 81 to 89 K/ps, with its pressure corrected to DFT's, to 45% of their starting temperature, and then to 300 K in a few ps. VASP, in r²SCAN+rVV10 without spin, then relaxed each glass's atoms and volume at 0 K. Springs kept the hot anions from pairing. So fast a quench leaves more disorder than a real glass has, and the composition may really crystallise or unmix.", "cell": "Number 6 of 6. One cell's values scatter about the glass's.", "atoms_in_the_cell": {"Ge": 8, "In": 18, "O": 63, "Si": 10}, "structure": {"method": "A learned potential's quench, last relaxed in r²SCAN+rVV10 by our DFT code.", "cubic_cell_side_angstrom": 10.854, "positions_angstrom": {"Ge": [[0.23, 7.43, 9.05], [8.78, 0.63, 1.81], [5.56, 7.13, 4.79], [6.58, 4.87, 9.59], [10.74, 2.85, 0.77], [10.07, 5.61, 2.12], [4.8, 0.8, 0.4], [1.97, 1.0, 10.18]], "In": [[5.44, 1.88, 8.16], [7.62, 7.8, 7.88], [2.71, 7.78, 6.57], [9.27, 3.29, 8.25], [10.59, 9.01, 6.11], [7.82, 9.34, 4.46], [9.01, 6.15, 5.19], [3.45, 3.7, 10.62], [3.84, 2.24, 4.74], [7.36, 2.69, 0.4], [3.86, 9.73, 2.72], [10.71, 9.07, 2.67], [1.42, 4.0, 5.36], [2.18, 1.51, 7.3], [5.2, 10.12, 6.06], [4.01, 5.04, 7.46], [6.84, 9.71, 10.44], [6.87, 6.29, 2.03]], "O": [[0.02, 5.7, 8.85], [0.23, 5.47, 4.53], [5.87, 8.22, 9.18], [3.02, 3.94, 3.82], [3.11, 0.67, 0.76], [10.35, 1.36, 1.62], [1.4, 1.91, 5.13], [3.95, 9.26, 7.58], [0.93, 8.33, 7.74], [7.49, 5.86, 8.58], [5.26, 2.49, 0.52], [6.56, 0.22, 4.39], [5.43, 10.33, 1.43], [1.81, 5.69, 6.79], [1.48, 10.45, 6.17], [2.18, 8.92, 1.75], [7.53, 7.92, 0.57], [0.32, 3.65, 7.33], [5.12, 5.8, 3.24], [6.52, 8.35, 6.02], [4.88, 4.68, 9.38], [3.6, 8.84, 10.3], [6.65, 0.51, 7.11], [8.01, 9.77, 8.62], [0.91, 1.3, 8.81], [5.76, 3.75, 6.91], [9.58, 8.16, 4.33], [5.19, 2.12, 3.25], [4.17, 1.05, 6.5], [7.09, 2.89, 4.85], [10.0, 8.94, 0.81], [6.85, 5.66, 5.3], [4.31, 6.47, 5.88], [3.58, 6.93, 8.43], [2.36, 4.44, 8.99], [1.33, 10.2, 10.39], [4.43, 8.73, 4.5], [9.43, 3.22, 10.52], [8.73, 10.1, 2.76], [1.27, 7.58, 10.45], [0.07, 4.12, 1.97], [7.13, 3.17, 9.18], [1.34, 7.95, 4.93], [8.86, 10.22, 6.18], [0.35, 6.93, 2.55], [6.91, 4.84, 0.51], [3.5, 4.94, 1.34], [5.53, 0.34, 9.72], [9.41, 7.82, 9.47], [3.09, 3.35, 6.49], [2.66, 6.36, 3.46], [9.48, 6.22, 0.62], [0.32, 10.6, 3.86], [3.46, 1.9, 9.25], [8.54, 4.25, 6.49], [7.93, 0.61, 0.28], [8.63, 5.54, 3.11], [1.51, 2.57, 0.23], [7.74, 1.93, 2.54], [9.04, 1.33, 7.97], [6.71, 7.75, 3.5], [2.99, 0.31, 3.98], [9.34, 7.34, 6.81]], "Si": [[1.51, 0.33, 4.71], [1.19, 6.68, 3.94], [4.28, 8.31, 8.9], [3.62, 5.16, 2.9], [7.01, 4.12, 5.92], [1.15, 4.87, 8.06], [6.64, 1.74, 3.8], [9.12, 7.76, 0.22], [2.09, 8.9, 0.1], [8.19, 0.1, 7.5]]}}, "density": {"method": "The volume that VASP's r²SCAN+rVV10 gave after the learned potential's quench.", "known_error": "It was 4% from the measured density (root mean square) in 45 oxide glasses and dense films.", "g_per_cm3": 5.11}, "thermal_conductivity": {"method": "Calculated by the harmonic theory of Allen and Feldman, in r²SCAN+rVV10 without spin, by our plane-wave PAW DFT code. That relaxed the cell's atoms again at its volume, to 0.003 eV/Å, and found its force constants by perturbation theory, at 500 eV and Γ. They were interpolated to 4×4×4 wavevectors, with the long-ranged forces of the Born charges. A mode's diffusivity sums its couplings to the others by the heat flux, and we gave that sum's delta function a Gaussian's standard deviation of 1.2 meV, which is four spacings of the lower half of the modes. The modes have Bose–Einstein statistics, and the structure is frozen at every temperature. Anharmonicity, the long free paths of sound waves, any electrons' heat and a film's interfaces are left out.", "known_error": "It usually reads low, and it failed its check on films. For about 55 bulk oxide glasses at room temperature, it gave a median 0.8 of the measured value, and 0.65 to 1.1 for eight in ten. About a quarter of those were measured as diffusivities, which we multiplied by our own heat capacities. For 19 oxide and nitride films the median was 0.8 too, but that range was 0.5 to 1.6, and it predicted the changes between one laboratory's films no better than assuming none. In–Zn and In–Ga–Zn oxides read 0.45 to 0.75, and no oxide of Hf or Zr could be checked. Other temperatures are nearly unchecked, and the cold values can be much lower still, as Si₃N₄'s was at 100 K.", "at_300_k_w_per_m_k": 0.648, "along_x_y_and_z_at_300_k_w_per_m_k": [0.655, 0.67, 0.617], "by_temperature_w_per_m_k": {"100 K": 0.386, "150 K": 0.496, "200 K": 0.567, "250 K": 0.614, "300 K": 0.648, "400 K": 0.69, "500 K": 0.714, "600 K": 0.729}}, "dielectric_response": {"method": "Perturbation theory in r²SCAN+rVV10 by our DFT code, on a shifted 2×2×2 mesh, with the ions' part from the harmonic modes at Γ. One soft mode can dominate that part in a cell.", "known_error": "These weren't themselves checked against measurements. In 356 oxide cells both constants were a median 2% above those of a method in VASP, whose static constant erred by about 25% against measured oxides. That one was 1.6 to 1.8 times too high for five of nine films with much La or Zr, and only 0.4 to 0.6 of the four highest measured constants, those of Nb₂O₅, SrTa₂O₆, LaLuO₃ and a bismuth borate.", "electronic_dielectric_constant": 3.41, "static_dielectric_constant": 10.5, "mean_born_charges_e": {"Ge": 3.43, "In": 3.31, "O": -1.9, "Si": 3.25}}, "run_times": ["r²SCAN+rVV10 relaxation, perturbation theory with a field and Allen–Feldman sums in our DFT code (99 atoms): 565 s on 16 vCPUs (AMD EPYC)."]}